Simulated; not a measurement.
{"formula": "MnGa2Se4", "space_group": "I-42m", "property": "effective masses", "method": {"name": "r²SCAN without spin–orbit coupling or phonons, as the bare bands' conductivity masses, averaged over each edge's carriers at 300 K", "program": "The DFT code and BoltzTraP2 26.3.1", "known_error": "We have no test on magnets, whose masses depend strongly on the functional."}, "notes": ["A carrier's mass is the harmonic mean over directions.", "The distance to the next band is the least at one k-point, among the states within 0.1 eV of the edge.", "Spin–orbit coupling splits a degenerate valence top, and can make the holes' density-of-states mass lighter.", "The moments are held in their order, which a real crystal may have lost at 300 K. Another order, even of nearly the same energy, can halve or double a heavy mass.", "The remaining notes are on the crystal's structure and ground state.", "A real form can lie above another if it is made at high pressure or temperature. DFT can also misrank two forms, as r²SCAN puts rutile above anatase, and hcp Co above bcc.", "r²SCAN can choose the wrong magnetic order, or give one to a crystal that really has none."], "caution": "The crystal's structure or ground state is in some doubt; see the notes after the results.", "values": {"electron_mass_mₑ": 0.22, "electron_masses_by_direction_mₑ": {"in the ab plane": 0.2, "along c": 0.26}, "electron_density_of_states_mass_mₑ": 0.21, "effective_density_of_conduction_states_at_300_K_per_cm3": 2.4e+18, "distance_to_the_next_conduction_band_of_its_spin_eV": 0.28, "hole_mass_mₑ": 1.1, "hole_masses_by_direction_mₑ": {"in the ab plane": 0.72, "along c": 19}, "hole_density_of_states_mass_mₑ": 4.4, "effective_density_of_valence_states_at_300_K_per_cm3": 2.3e+20, "distance_to_the_next_valence_band_of_its_spin_eV": 0.0}, "structure": {"cell": {"a": 5.47, "c": 11.671}, "sites": [["Mn", "2a", 0, 0, 0], ["Ga", "4d", 0, 0.5, 0.25], ["Se", "8i", 0.232, 0.232, 0.3756]], "relaxed_in": "r²SCAN", "starting_structure": "a calculated one from the Materials Project"}, "ground_state": {"method": "r²SCAN", "program": "dft", "energy_above_hull_meV_per_atom": 12, "magnetic_order": "antiferromagnetic"}, "notes_on_the_results": {"notes": ["Two bands of one spin meet at the valence top.", "The magnetic cell is twice as large as the crystal's primitive cell. That folds the bands, so the next band can be the same one, brought from another wavevector.", "The remaining notes are on the crystal's structure and ground state.", "The crystal lies 12 meV per atom above another structure of this formula, a measured one (COD 7222755) in space group I-4.", "Without a U, the gap in r²SCAN of a compound with moments on an open d shell can be several times too narrow."]}, "run_times": {"this_property": ["r²SCAN single point with band energies, 6 runs (14 atoms, 128 k-points, spin-polarised): from 34 s (bands at 26 k-points) to 1.8 min (bands at 129 k-points) on 16 vCPUs, summing to 9.2 min.", "BoltzTraP2, band interpolation and Boltzmann transport (14 atoms, 8 bands, 617 irreducible k-points): 9 s on 4 vCPUs (AMD EPYC).", "Together these used 2.5 vCPU-hours."]}}